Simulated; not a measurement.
{"formula": "Rb2GaBS4", "space_group": "Fddd", "property": "Bader charges", "method": {"name": "r²SCAN+rVV10, with Bader's analysis of the density", "program": "our DFT code", "known_error": "In our tests on over 100 crystals, our DFT code's and VASP's mean charges of an element differed by 0.01 e in the median, and by about 0.3 e at most, in perchlorates, where our DFT code's match a calculation with all the electrons."}, "notes": ["A Bader charge is not an oxidation state: in a salt it's usually smaller, and in an alloy it also counts how the atoms share the space.", "Our own script averages the atoms' charges, and gives any maximum of the density on a bond between two like atoms of a non-metal or metalloid to those atoms.", "The remaining notes are on the crystal's structure and ground state.", "The gap in r²SCAN+rVV10 is typically 20 to 30% too narrow, by our tests."], "structure": {"origin_choice": 2, "cell": {"a": 5.617, "b": 12.898, "c": 22.729}, "sites": [["Rb", "16g", 0.125, 0.125, 0.445], ["Ga", "8a", 0.125, 0.125, 0.125], ["B", "8b", 0.125, 0.125, 0.625], ["S", "32h", 0.0856, 0.2898, 0.9243]], "relaxed_in": "r²SCAN+rVV10", "starting_structure": "a calculated one from the Alexandria database"}, "values": {"mean_charges_e": {"Rb": 0.84, "Ga": 1.29, "B": 1.55, "S": -1.13}, "mean_basin_volumes_Å3": {"Rb": 28.3, "Ga": 12.7, "B": 4.1, "S": 33.1}}, "ground_state": {"method": "r²SCAN+rVV10", "program": "our DFT code", "energy_above_hull_meV_per_atom": 63, "magnetic_order": "none"}, "run_times": {"this_property": ["Our DFT code, r²SCAN+rVV10 single point with Bader charges (16 atoms, 120 k-points): 9 s on 16 vCPUs (AMD EPYC)."]}}